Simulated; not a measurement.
{"formula": "Er2Mg", "space_group": "I4/mmm", "property": "optical response and colour of a metal", "method": {"name": "r²SCAN", "program": "our DFT code", "known_error": "In our tests on 21 metals, its reflectance near 633 nm missed the measured one by 4 percentage points in the median, but by 19 to 28 in copper, TiN and AuAl₂, and in an earlier test by 38 in VN."}, "notes": ["The spectrum is that of independent particles, without local fields or spin–orbit coupling. The free electrons' damping isn't calculated, but taken as 0.1 eV. The transitions between bands are smeared by 0.1 eV, and their lifetimes, which would smooth peaks and dips, are left out.", "A reflectance is a flat surface's at normal incidence, and the colour is that of its mirror reflection in daylight. They and ε are means over polarisations. The film is free-standing and has that mean ε, and the sunlight is AM1.5G. The sphere is far smaller than the wavelength, and a value for a range is a mean over photon energy. The dip is the lowest clear local minimum from 390 to 750 nm, and its place is only rough.", "These are the figures of the magnetic order that is given, and can change much with that order. The plasma energy and colour can be far off if the moments are false. The 4f electrons of Er are held in the core, so every transition from or to them is missing.", "The lowest plasmon is taken as the first energy at which ε₁ rises through zero with an ε₂ under 2, or under 5 if that zero is sharp. The strongest peak of energy loss can lie far higher. Over 8 eV ε₁ often grazes zero, so the plasmon can be many eV wide, and another zero could have counted. Its energy hasn't been tested against measurement.", "The remaining notes are on the crystal's structure and ground state.", "Er is calculated as trivalent, with its 4f electrons held in the core, so their moment and levels are left out. Its PAW file is pslibrary's, regenerated with an added f projector that was set by agreement with VASP.", "r²SCAN can give a metal moments that are too large, or that the real one lacks, and can choose the wrong order."], "values": {"unscreened_plasma_energy_of_free_electrons_eV": 3.02, "least_unscreened_plasma_energy_over_polarisations_eV": 2.79, "polarisation_of_plasmon_and_onset": "across c", "lowest_plasmon_eV": 12.35, "interband_onset_eV": null, "reflectance_percent": {"450 nm": 62, "550 nm": 53, "633 nm": 51, "650 nm": 50}, "permittivity_at_633_nm": {"ε1": 1.5, "ε2": 19}, "dip_in_reflectance": {"wavelength_nm": 670, "reflectance_percent": 49}, "interband_ε2": {"0.5 eV": 56, "0.75 eV": 39, "1 eV": 31, "1.25 eV": 26, "1.5 eV": 20, "2 eV": 19, "3 eV": 9.4, "5 eV": 4.7}, "colour_CIELAB": {"L*": 78, "a*": 2, "b*": -7, "C*": 7}, "sunlight_absorbed_by_an_opaque_piece_percent": 42, "daylight_through_a_10_nm_film_percent": 24, "width_of_hyperbolic_range_eV": 0.0, "absorption_of_a_small_sphere_in_water_um2_per_um3": {"400 to 700 nm": 17, "700 to 1350 nm": 6.6}, "mean_interband_ε2_from_800_to_2500_nm": 33}, "structure": {"cell": {"a": 3.582, "c": 13.266}, "sites": [["Er", "4e", 0, 0, 0.3389], ["Mg", "2a", 0, 0, 0]], "relaxed_in": "r²SCAN", "starting_structure": "a calculated one from the Materials Project"}, "ground_state": {"method": "r²SCAN", "program": "our DFT code", "energy_above_hull_meV_per_atom": 12, "magnetic_order_without_4f_moments": "ferromagnetic"}, "notes_on_the_results": {"notes": ["The free electrons' plasma energy is 3.02 eV (3.1 across c and 2.8 along c). The plasmon is given for light polarised across c, where the crystal conducts best. That polarisation's ε₁ first rises through zero at 1.70 eV, but with an ε₂ of 16 that is too damped to count as a plasmon. The lowest zero that is sharp, or has little loss, is the plasmon at 12.35 eV.", "Up to 8 eV, the mean ε₂ of the transitions between bands has a local peak of 3.7 at 6.8 eV. For light polarised across c, the ε₂ of the transitions between bands is already over 1 at 0.3 eV, the lowest energy that is looked at, so no onset is given. A clear window, in which it stays under 1 just above the plasmon, is looked for only where the plasmon lies under 5 eV.", "At 633 nm, by axis, ε is 2.4 + 18i across c and −0.20 + 20i along c. Depending on the polarisation, it reflects 50% across c and 53% along c, a contrast of 3 points.", "The absorption of a small sphere of it in water has no strong, clear peak between 0.5 and 5 eV, but rises to 114 μm² per μm³ by 5 eV. The sphere's plasmon needs ε₁ near −3.5 and a small ε₂.", "From 0.55 eV to 1.13 eV, ε₁ is negative for one polarisation and positive for another, and that is the widest of several such stretches. But to count as hyperbolic it has to be larger in size than ε₂ in both, and no such range is 0.05 eV wide. Within that stretch it comes nearest at 0.84 eV, where ε is −11 + 35i across c and 9.2 + 37i along c.", "The remaining notes are on the crystal's structure and ground state.", "The crystal lies 12 meV per atom above another structure of this formula, one from the Materials Project in space group Cmcm."]}, "run_times": {"this_property": ["Our DFT code, r²SCAN single point with independent-particle optics (3 atoms, 2,700 k-points, 34 empty bands, spin-polarised): 7.0 min on 4 vCPUs (AMD EPYC)."]}}